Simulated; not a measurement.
{"series": "Responses to fields and strains: ZrO2 with 4 X on cation sites and 4 F on anion sites, in a cell of 32 formula units, stress-free", "what_changes": "the element X", "about": "These values are gathered from the members' own records, and the series may have further members that aren't given here. A pair of members is compared in the methods that have both. The methods disagree on it if two put it in opposite orders, each by more than any stated margin, and it's otherwise too close to tell if one is within that margin. Signs are counted likewise. A percentage is null where the mean size is within the margin. Agreement between methods doesn't show that they're right.", "quantities": [{"quantity": "the polar phase's mean static permittivity", "methods_and_checks": ["DFT, for one domain at 0 K, from structures that the learned potential PET-MAD proposed. Each functional has its own relaxations. Against measurements, the static permittivity of stress-free cells in r²SCAN+rVV10 had errors of −31 to +145% (8 values) in HfO2 and its alloys and −11 to +27% (6 values) in ZrO2 and its alloys."], "members": [{"member": "Al", "note": "In every method the polar cell lies 26 to 39% of the way from the pure phase to the tetragonal phase, so its piezoelectric constants can be far from an undistorted one's. Of two searches for the stress-free polar phase, before any neutral vacancy was added, the less distorted cell was kept, which lay 35% of the way to another phase or variant. The other, at 36%, was 13 meV per formula unit lower in r²SCAN+rVV10. In HSE06 the polar cell would deform if it were wholly free, so its permittivity is only that of a held cell. The polar phase's ions don't respond linearly to fields of ±1 MV/cm in r²SCAN+rVV10, so its linear values may hold only for much smaller ones.", "r²SCAN+rVV10": 31.4, "r²SCAN": 30.4, "PBEsol": 32.0, "LDA": 30.7}, {"member": "Ga", "r²SCAN+rVV10": 29.0, "r²SCAN": 30.2, "PBEsol": 30.3, "LDA": 30.0, "HSE06": 31.8}, {"member": "Sc", "r²SCAN+rVV10": 23.2, "r²SCAN": 23.9, "PBEsol": 24.6, "LDA": 22.9, "HSE06": 23.1}, {"member": "Y", "r²SCAN+rVV10": 23.7, "r²SCAN": 24.5, "PBEsol": 25.0, "LDA": 23.4, "HSE06": 23.7}, {"member": "La", "r²SCAN+rVV10": 25.4, "r²SCAN": 26.4, "PBEsol": 27.0, "LDA": 25.1, "HSE06": 25.7}, {"member": "Gd", "r²SCAN+rVV10": 24.3, "r²SCAN": 25.1, "PBEsol": 25.6, "LDA": 23.8, "HSE06": 24.3}]}, {"quantity": "the polar phase's e33, in C/m²", "methods_and_checks": ["DFT, for one domain at 0 K, from structures that the learned potential PET-MAD proposed. Each functional has its own relaxations. Signs are for an axis along the polarisation, as counted from the fluorite structure. This quantity wasn't checked against measurements in HfO2 or ZrO2."], "members": [{"member": "Al", "note": "In every method the polar cell lies 26 to 39% of the way from the pure phase to the tetragonal phase, so its piezoelectric constants can be far from an undistorted one's. Of two searches for the stress-free polar phase, before any neutral vacancy was added, the less distorted cell was kept, which lay 35% of the way to another phase or variant. The other, at 36%, was 13 meV per formula unit lower in r²SCAN+rVV10. In HSE06 the polar cell would deform if it were wholly free. The polar phase's ions don't respond linearly to fields of ±1 MV/cm in r²SCAN+rVV10, so its linear values may hold only for much smaller ones.", "r²SCAN+rVV10": -2.47, "r²SCAN": -2.09, "PBEsol": -2.68, "LDA": -2.79}, {"member": "Ga", "r²SCAN+rVV10": -1.55, "r²SCAN": -1.39, "PBEsol": -1.41, "LDA": -1.76, "HSE06": -0.89}, {"member": "Sc", "r²SCAN+rVV10": -1.33, "r²SCAN": -1.17, "PBEsol": -1.25, "LDA": -1.45, "HSE06": -1.13}, {"member": "Y", "r²SCAN+rVV10": -1.37, "r²SCAN": -1.2, "PBEsol": -1.26, "LDA": -1.47, "HSE06": -1.12}, {"member": "La", "r²SCAN+rVV10": -1.38, "r²SCAN": -1.28, "PBEsol": -1.29, "LDA": -1.43, "HSE06": -1.31}, {"member": "Gd", "r²SCAN+rVV10": -1.43, "r²SCAN": -1.26, "PBEsol": -1.31, "LDA": -1.5, "HSE06": -1.19}], "agreement": {"margin": 0.015, "all methods": {"on_each_member's_sign": {"agree": 6, "disagree": 0}, "on_each_pair's_order": {"agree": 7, "disagree": 7, "too_close_to_tell": 1}}, "r²SCAN against r²SCAN+rVV10": {"on_each_member's_sign": {"agree": 6, "disagree": 0}, "on_each_pair's_order": {"agree": 13, "disagree": 1, "too_close_to_tell": 1}, "mean_difference": 0.19, "mean_absolute_difference_as_percent_of_the_mean_size": 12.0, "mean_absolute_difference_in_changes_between_members_as_percent_of_their_mean_size": 22.9}, "PBEsol against r²SCAN+rVV10": {"on_each_member's_sign": {"agree": 6, "disagree": 0}, "on_each_pair's_order": {"agree": 13, "disagree": 0, "too_close_to_tell": 2}, "mean_difference": 0.055, "mean_absolute_difference_as_percent_of_the_mean_size": 7.9, "mean_absolute_difference_in_changes_between_members_as_percent_of_their_mean_size": 30.0}, "LDA against r²SCAN+rVV10": {"on_each_member's_sign": {"agree": 6, "disagree": 0}, "on_each_pair's_order": {"agree": 13, "disagree": 1, "too_close_to_tell": 1}, "mean_difference": -0.145, "mean_absolute_difference_as_percent_of_the_mean_size": 9.1, "mean_absolute_difference_in_changes_between_members_as_percent_of_their_mean_size": 28.5}, "HSE06 against r²SCAN+rVV10": {"on_each_member's_sign": {"agree": 5, "disagree": 0}, "on_each_pair's_order": {"agree": 3, "disagree": 5, "too_close_to_tell": 2}, "mean_difference": 0.284, "mean_absolute_difference_as_percent_of_the_mean_size": 20.1, "mean_absolute_difference_in_changes_between_members_as_percent_of_their_mean_size": 246.0}}}, {"quantity": "the polar phase's d33 with its plane clamped, in pm/V", "methods_and_checks": ["DFT, for one domain at 0 K, from structures that the learned potential PET-MAD proposed. Each functional has its own relaxations. Signs are for an axis along the polarisation, as counted from the fluorite structure. This quantity wasn't checked against measurements in HfO2 or ZrO2."], "members": [{"member": "Al", "note": "In every method the polar cell lies 26 to 39% of the way from the pure phase to the tetragonal phase, so its piezoelectric constants can be far from an undistorted one's. Of two searches for the stress-free polar phase, before any neutral vacancy was added, the less distorted cell was kept, which lay 35% of the way to another phase or variant. The other, at 36%, was 13 meV per formula unit lower in r²SCAN+rVV10. In HSE06 the polar cell would deform if it were wholly free. The polar phase's softest strain has a modulus of 27 GPa in r²SCAN+rVV10, 14 GPa in r²SCAN, 27 GPa in PBEsol and 42 GPa in LDA, so the constants d that involve it are uncertain. The polar phase's ions don't respond linearly to fields of ±1 MV/cm in r²SCAN+rVV10, so its linear values may hold only for much smaller ones.", "r²SCAN+rVV10": -6.86, "r²SCAN": -5.86, "PBEsol": -8.3, "LDA": -7.76}, {"member": "Ga", "note": "Its own record lists a doubt. The polar phase's softest strain has a modulus of 46 GPa in r²SCAN+rVV10, 37 GPa in r²SCAN, 43 GPa in PBEsol, 48 GPa in LDA and 9 GPa in HSE06, so the constants d that involve it are uncertain.", "r²SCAN+rVV10": -4.12, "r²SCAN": -3.64, "PBEsol": -3.91, "LDA": -4.84, "HSE06": 0.32}, {"member": "Sc", "r²SCAN+rVV10": -3.6, "r²SCAN": -3.17, "PBEsol": -3.5, "LDA": -3.91, "HSE06": -2.95}, {"member": "Y", "r²SCAN+rVV10": -3.85, "r²SCAN": -3.33, "PBEsol": -3.63, "LDA": -4.07, "HSE06": -3.01}, {"member": "La", "r²SCAN+rVV10": -3.96, "r²SCAN": -3.68, "PBEsol": -3.79, "LDA": -3.99, "HSE06": -3.69}, {"member": "Gd", "r²SCAN+rVV10": -4.05, "r²SCAN": -3.55, "PBEsol": -3.82, "LDA": -4.19, "HSE06": -3.25}], "agreement": {"margin": 0.05, "all methods": {"on_each_member's_sign": {"agree": 5, "disagree": 1}, "on_each_pair's_order": {"agree": 9, "disagree": 6}}, "r²SCAN against r²SCAN+rVV10": {"on_each_member's_sign": {"agree": 6, "disagree": 0}, "on_each_pair's_order": {"agree": 13, "disagree": 1, "too_close_to_tell": 1}, "mean_difference": 0.535, "mean_absolute_difference_as_percent_of_the_mean_size": 12.1, "mean_absolute_difference_in_changes_between_members_as_percent_of_their_mean_size": 22.6}, "PBEsol against r²SCAN+rVV10": {"on_each_member's_sign": {"agree": 6, "disagree": 0}, "on_each_pair's_order": {"agree": 14, "disagree": 0, "too_close_to_tell": 1}, "mean_difference": -0.085, "mean_absolute_difference_as_percent_of_the_mean_size": 9.0, "mean_absolute_difference_in_changes_between_members_as_percent_of_their_mean_size": 50.9}, "LDA against r²SCAN+rVV10": {"on_each_member's_sign": {"agree": 6, "disagree": 0}, "on_each_pair's_order": {"agree": 14, "disagree": 1}, "mean_difference": -0.387, "mean_absolute_difference_as_percent_of_the_mean_size": 8.8, "mean_absolute_difference_in_changes_between_members_as_percent_of_their_mean_size": 35.9}, "HSE06 against r²SCAN+rVV10": {"on_each_member's_sign": {"agree": 4, "disagree": 1}, "on_each_pair's_order": {"agree": 5, "disagree": 5}, "mean_difference": 1.4, "mean_absolute_difference_as_percent_of_the_mean_size": 35.8, "mean_absolute_difference_in_changes_between_members_as_percent_of_their_mean_size": 687.9}}}, {"quantity": "the tetragonal phase's mean static permittivity", "methods_and_checks": ["DFT, for one domain at 0 K, from structures that the learned potential PET-MAD proposed. Each functional has its own relaxations. Against measurements, the static permittivity of stress-free cells in r²SCAN+rVV10 had errors of −31 to +145% (8 values) in HfO2 and its alloys and −11 to +27% (6 values) in ZrO2 and its alloys."], "members": [{"member": "Al", "note": "In every method the tetragonal cell has distorted with the cell's own period, and only 71 to 75% of the Hf and Zr that could have eight bonds keep them. That can halve its permittivity.", "r²SCAN+rVV10": 35.7, "r²SCAN": 37.7, "PBEsol": 39.2, "LDA": 35.3, "HSE06": 38.6}, {"member": "Ga", "note": "In every method the tetragonal cell has distorted with the cell's own period, and only 61 to 71% of the Hf and Zr that could have eight bonds keep them. That can halve its permittivity.", "r²SCAN+rVV10": 33.2, "r²SCAN": 33.3, "PBEsol": 34.1, "LDA": 33.6, "HSE06": 31.7}, {"member": "Sc", "note": "In r²SCAN, PBEsol and HSE06 the tetragonal cell has distorted with the cell's own period, and only 50 to 57% of the Hf and Zr that could have eight bonds keep them. That can halve its permittivity. The other methods are in a less distorted form.", "r²SCAN+rVV10": 48.8, "r²SCAN": 36.7, "PBEsol": 37.5, "LDA": 41.4, "HSE06": 32.7}, {"member": "Y", "note": "In r²SCAN+rVV10, r²SCAN, PBEsol and HSE06 the tetragonal cell has distorted with the cell's own period, and only 54 to 79% of the Hf and Zr that could have eight bonds keep them. That can halve its permittivity.", "r²SCAN+rVV10": 45.0, "r²SCAN": 60.8, "PBEsol": 49.0, "LDA": 39.3, "HSE06": 39.8}, {"member": "La", "note": "In every method the tetragonal cell has distorted with the cell's own period, and only 61% of the Hf and Zr that could have eight bonds keep them. That can halve its permittivity.", "r²SCAN+rVV10": 35.7, "r²SCAN": 38.9, "PBEsol": 37.9, "LDA": 32.8, "HSE06": 38.2}, {"member": "Gd", "note": "In r²SCAN, PBEsol and HSE06 the tetragonal cell has distorted with the cell's own period, and only 75 to 79% of the Hf and Zr that could have eight bonds keep them. That can halve its permittivity.", "r²SCAN+rVV10": 39.4, "r²SCAN": 43.6, "PBEsol": 42.1, "LDA": 36.3, "HSE06": 42.0}], "agreement": {"margin": 0.4, "all methods": {"on_each_member's_sign": {"agree": 6, "disagree": 0}, "on_each_pair's_order": {"agree": 8, "disagree": 7}}, "r²SCAN against r²SCAN+rVV10": {"on_each_member's_sign": {"agree": 6, "disagree": 0}, "on_each_pair's_order": {"agree": 10, "disagree": 4, "too_close_to_tell": 1}, "mean_difference": 2.2, "mean_absolute_difference_as_percent_of_the_mean_size": 15.7, "mean_absolute_difference_in_changes_between_members_as_percent_of_their_mean_size": 139.6}, "PBEsol against r²SCAN+rVV10": {"on_each_member's_sign": {"agree": 6, "disagree": 0}, "on_each_pair's_order": {"agree": 10, "disagree": 3, "too_close_to_tell": 2}, "mean_difference": 0.333, "mean_absolute_difference_as_percent_of_the_mean_size": 10.3, "mean_absolute_difference_in_changes_between_members_as_percent_of_their_mean_size": 77.4}, "LDA against r²SCAN+rVV10": {"on_each_member's_sign": {"agree": 6, "disagree": 0}, "on_each_pair's_order": {"agree": 13, "disagree": 1, "too_close_to_tell": 1}, "mean_difference": -3.18, "mean_absolute_difference_as_percent_of_the_mean_size": 8.4, "mean_absolute_difference_in_changes_between_members_as_percent_of_their_mean_size": 50.3}, "HSE06 against r²SCAN+rVV10": {"on_each_member's_sign": {"agree": 6, "disagree": 0}, "on_each_pair's_order": {"agree": 9, "disagree": 5, "too_close_to_tell": 1}, "mean_difference": -2.47, "mean_absolute_difference_as_percent_of_the_mean_size": 13.0, "mean_absolute_difference_in_changes_between_members_as_percent_of_their_mean_size": 111.7}}}, {"quantity": "the monoclinic phase's mean static permittivity", "methods_and_checks": ["DFT, for one domain at 0 K, from structures that the learned potential PET-MAD proposed. Each functional has its own relaxations. Against measurements, the static permittivity of stress-free cells in r²SCAN+rVV10 had errors of −31 to +145% (8 values) in HfO2 and its alloys and −11 to +27% (6 values) in ZrO2 and its alloys."], "members": [{"member": "Al", "r²SCAN+rVV10": 18.7, "r²SCAN": 19.1, "PBEsol": 19.5, "LDA": 18.4, "HSE06": 18.6}, {"member": "Ga", "r²SCAN+rVV10": 18.7, "r²SCAN": 19.2, "PBEsol": 19.8, "LDA": 18.7, "HSE06": 18.4}, {"member": "Sc", "r²SCAN+rVV10": 18.6, "r²SCAN": 19.0, "PBEsol": 19.5, "LDA": 18.3, "HSE06": 18.3}, {"member": "Y", "r²SCAN+rVV10": 18.6, "r²SCAN": 19.0, "PBEsol": 19.4, "LDA": 18.3, "HSE06": 18.4}, {"member": "La", "r²SCAN+rVV10": 20.8, "r²SCAN": 21.2, "PBEsol": 21.5, "LDA": 20.2, "HSE06": 20.5}, {"member": "Gd", "r²SCAN+rVV10": 18.9, "r²SCAN": 19.4, "PBEsol": 19.8, "LDA": 18.6, "HSE06": 18.8}], "agreement": {"margin": 0.2, "all methods": {"on_each_member's_sign": {"agree": 6, "disagree": 0}, "on_each_pair's_order": {"agree": 7, "disagree": 0, "too_close_to_tell": 8}}, "r²SCAN against r²SCAN+rVV10": {"on_each_member's_sign": {"agree": 6, "disagree": 0}, "on_each_pair's_order": {"agree": 7, "disagree": 0, "too_close_to_tell": 8}, "mean_difference": 0.433, "mean_absolute_difference_as_percent_of_the_mean_size": 2.3, "mean_absolute_difference_in_changes_between_members_as_percent_of_their_mean_size": 6.7}, "PBEsol against r²SCAN+rVV10": {"on_each_member's_sign": {"agree": 6, "disagree": 0}, "on_each_pair's_order": {"agree": 7, "disagree": 0, "too_close_to_tell": 8}, "mean_difference": 0.867, "mean_absolute_difference_as_percent_of_the_mean_size": 4.5, "mean_absolute_difference_in_changes_between_members_as_percent_of_their_mean_size": 20.2}, "LDA against r²SCAN+rVV10": {"on_each_member's_sign": {"agree": 6, "disagree": 0}, "on_each_pair's_order": {"agree": 7, "disagree": 0, "too_close_to_tell": 8}, "mean_difference": -0.3, "mean_absolute_difference_as_percent_of_the_mean_size": 1.6, "mean_absolute_difference_in_changes_between_members_as_percent_of_their_mean_size": 25.2}, "HSE06 against r²SCAN+rVV10": {"on_each_member's_sign": {"agree": 6, "disagree": 0}, "on_each_pair's_order": {"agree": 7, "disagree": 0, "too_close_to_tell": 8}, "mean_difference": -0.217, "mean_absolute_difference_as_percent_of_the_mean_size": 1.1, "mean_absolute_difference_in_changes_between_members_as_percent_of_their_mean_size": 14.3}}}]}